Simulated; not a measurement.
{"formula": "Pd2ZnIn", "space_group": "P4/mmm", "property": "relaxed structure and formation energy", "method": {"name": "r²SCAN", "program": "dft", "known_error": "On alloys and other crystals with few anions or none in our tests, it missed measured formation enthalpies by 0.05 eV per atom and volumes by 1.5% on average. Its competing phases and elements may have used any of our builds. Put on one zero, their energies agreed within 0.13 meV per atom in nine of ten, but about one magnetic run in fifty ended in another state."}, "notes": ["A learned potential took the relaxation's first steps, and DFT finished it. No distortion of lower symmetry was looked for, except any that an order of spins or orbitals brings, so the crystal may be unstable against one.", "The hull is built from a list of measured and predicted phases of these elements, in the same method. Most of those were relaxed by a learned potential and then loosely by DFT, which in a few left the potential's cell as it was.", "In our tests the cohesive energies of 22 transition metals missed by 0.4 eV per atom on average, and a compound carries its elements' errors in proportion.", "The states at the Fermi level are averaged over about 0.1 eV.", "The formation energy is relative to fcc Pd (ferromagnetic in r²SCAN, unlike the real metal; the moments lower that metal by about 10 meV per Pd atom), hcp Zn and tetragonal In."], "values": {"formation_energy_eV_per_atom": -0.542, "energy_above_hull_meV_per_atom": 42, "cohesive_energy_eV_per_atom": 3.56, "band_gap_eV": 0.0, "states_at_fermi_level_per_eV_per_atom": 0.36, "unenhanced_sommerfeld_coefficient_mJ_per_K2_per_mol_of_atoms": 0.85, "density_g_per_cm3": 10.34, "volume_Å3_per_atom": 15.77, "magnetic_order": "none", "dimensions_of_bonding": 3, "is_polar": false, "nearest_neighbours_Å": {"Pd–In": 2.74, "Pd–Zn": 2.74}, "neighbours": {"Pd": "4 Zn at 2.74 Å, 4 In at 2.74 Å and 4 Pd at 3.06 Å", "Zn": "8 Pd at 2.74 Å and 4 In at 3.06 Å", "In": "8 Pd at 2.74 Å and 4 Zn at 3.06 Å"}, "shortest_distances_of_other_pairs_Å": {"Zn–Zn": 3.36, "In–In": 3.36}, "lowest_mixture_of_other_formulas": [{"formula": "PdZn", "space_group": "P4/mmm", "share_of_atoms": 0.5, "formation_energy_eV_per_atom": -0.596, "structure_is_from": "the Materials Project"}, {"formula": "Pd13In9", "space_group": "P-3m1", "share_of_atoms": 0.262, "formation_energy_eV_per_atom": -0.588, "structure_is_by_analogy": true}, {"formula": "Pd2In3", "space_group": "P-3m1", "share_of_atoms": 0.238, "formation_energy_eV_per_atom": -0.556, "structure_is_from": "the Materials Project"}], "energy_above_that_mixture_meV_per_atom": 42}, "structure": {"cell": {"a": 4.331, "c": 3.364}, "sites": [["Pd", "2e", 0, 0.5, 0.5], ["Zn", "1a", 0, 0, 0], ["In", "1c", 0.5, 0.5, 0]], "relaxed_in": "r²SCAN", "before_relaxation": {"source": "a calculated one from the Open Quantum Materials Database", "space_group": "P4/mmm", "cell": {"a": 4.291, "c": 3.539}, "sites": [["Pd", "2e", 0, 0.5, 0.5], ["Zn", "1a", 0, 0, 0], ["In", "1c", 0.5, 0.5, 0]]}}, "notes_on_the_results": {"notes": ["Another structure of this formula, one from the Materials Project in space group Fm-3m, lies 16 meV per atom below the crystal. That structure has a formation energy of −0.558 eV per atom and 15.8 Å³ per atom, and is listed with 4 atoms in its primitive cell. On its own mesh of k-points, that structure's gap is zero in r²SCAN.", "No lower state came from starting with parallel spins."]}, "run_times": {"relaxation_and_ground_state": ["The learned potential PET-MAD, first guess at the structure, which DFT may not use (4 atoms): 13 s on 4 vCPUs (AMD EPYC).", "r²SCAN single point, 4 runs (4 atoms): from 5 s (490 k-points, light settings) to 11 s (490 k-points, spin-polarised, light settings) on 4 vCPUs (Intel Xeon), summing to 31 s.", "r²SCAN relaxation (4 atoms, 588 k-points, 10 steps): 20 s on 4 vCPUs (Intel Xeon).", "r²SCAN relaxation (4 atoms, 3,146 k-points, 14 steps): 30 s on 16 vCPUs (Intel Xeon).", "r²SCAN single point with band energies (4 atoms, 686 k-points, bands at 312 k-points): 15 s on 4 vCPUs (Intel Xeon).", "Together these used 13 vCPU-minutes."]}}